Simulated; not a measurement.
{"formula": "BaMg2Ru2O7", "space_group": "I4/mmm", "property": "altermagnetism and spin splitting", "method": {"name": "r²SCAN", "program": "dft", "known_error": "Its classing of a given order agreed with a second analysis for all 137 antiferromagnets in our tests, so it is as sure as the calculated order and structure."}, "notes": ["These values belong to the calculated collinear order, which may well not be the real one, and another order would have others.", "The remaining notes are on the crystal's structure and ground state.", "Without a U, r²SCAN can turn an insulating oxide or halide with moments into a metal.", "r²SCAN can give a metal moments that are too large, or that the real one lacks, and can choose the wrong order."], "caution": "The crystal's structure or ground state is in some doubt; see the notes after the results.", "structure": {"cell": {"a": 4.04, "c": 16.833}, "sites": [["Ba", "2a", 0, 0, 0], ["Mg", "4d", 0, 0.5, 0.25], ["Ru", "4e", 0, 0, 0.3845], ["O", "2b", 0, 0, 0.5], ["O", "4e", 0, 0, 0.2654], ["O", "8g", 0, 0.5, 0.1229]], "relaxed_in": "r²SCAN", "starting_structure": "a calculated one from the Alexandria database"}, "values": {"is_altermagnet": false, "largest_spin_moment_within_a_sphere_μB": 1.13}, "ground_state": {"method": "r²SCAN", "program": "dft", "energy_above_hull_meV_per_atom": 68, "magnetic_order": "antiferromagnetic", "kind_of_order_is_decided_in_this_method": false}, "notes_on_the_results": {"notes": ["In the calculated order, spins are parallel out to 4.04 Å, and opposed in all of the Ru–Ru pairs at 5.35 Å and in none at 5.61 Å. The real crystal's pattern can be another.", "It isn't an altermagnet, since a translation takes one spin's atoms to the other's, which makes the two spins' bands the same at every k-point. None of the orders that were searched is one.", "The remaining notes are on the crystal's structure and ground state.", "The magnetic order is undecided, since the lowest states are too close to rank with confidence.", "The ground state leaves out spin–orbit coupling, which is strong on Ru, and can change or remove the moments, and with them the order and any gap."]}}